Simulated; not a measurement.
{"formula": "La5ZnIn4", "space_group": "P4/mmm", "property": "relaxed structure and formation energy", "method": {"name": "r²SCAN", "program": "dft", "known_error": "On alloys and other crystals with few anions or none in our tests, it missed measured formation enthalpies by 0.05 eV per atom and volumes by 1.5% on average. Its competing phases and elements may have used any of our builds. Put on one zero, their energies agreed within 0.13 meV per atom in nine of ten, but about one magnetic run in fifty ended in another state."}, "notes": ["The hull is built from a list of measured and predicted phases of these elements, in the same method. Most of those were relaxed by a learned potential and then loosely by DFT, which in a few left the potential's cell as it was.", "The states at the Fermi level are averaged over about 0.1 eV.", "A label such as La1 counts that element's sites, in the structure's order.", "The formation energy is relative to double hcp La, hcp Zn and tetragonal In.", "Our list of phases has no other structure of this formula, so none was compared."], "caution": "Some of these results are doubtful; see the notes after them.", "values": {"formation_energy_eV_per_atom": -0.581, "energy_above_hull_meV_per_atom": 18, "cohesive_energy_eV_per_atom": 3.65, "band_gap_eV": 0.0, "states_at_fermi_level_per_eV_per_atom": 0.61, "unenhanced_sommerfeld_coefficient_mJ_per_K2_per_mol_of_atoms": 1.43, "density_g_per_cm3": 6.73, "volume_Å3_per_atom": 30.08, "magnetic_order": "ferrimagnetic", "kind_of_order_is_decided_in_this_method": false, "net_moment_μB_per_formula_unit": 0.01, "dimensions_of_bonding": 3, "is_polar": false, "nearest_neighbours_Å": {"La–Zn": 3.24, "La–In": 3.42}, "neighbours": {"La1": "8 In at 3.44 Å and 4 La at 3.83 Å", "La2": "8 In (4 at 3.44 and 4 at 3.45 Å) and 4 La at 3.83 Å", "La3": "4 Zn at 3.24 Å, 4 In at 3.42 Å and 5 La (1 at 3.57 and 4 at 3.83 Å)", "Zn": "8 La at 3.24 Å [cube]", "In1": "8 La at 3.44 Å", "In2": "8 La (4 at 3.42 and 4 at 3.45 Å)"}, "shortest_distances_of_other_pairs_Å": {"Zn–Zn": 3.83, "In–In": 3.83, "Zn–In": 3.87}, "lowest_mixture_of_other_formulas": [{"formula": "LaIn", "space_group": "I4/mmm", "share_of_atoms": 0.65, "formation_energy_eV_per_atom": -0.66, "structure_is_from": "our own calculations"}, {"formula": "La5In3", "space_group": "I4/mcm", "share_of_atoms": 0.2, "formation_energy_eV_per_atom": -0.547, "structure_is_by_analogy": true}, {"formula": "LaZn2", "space_group": "Imma", "share_of_atoms": 0.15, "formation_energy_eV_per_atom": -0.4, "structure_is_from": "the Materials Project"}], "energy_above_that_mixture_meV_per_atom": 18}, "structure": {"cell": {"a": 3.831, "c": 20.495}, "sites": [["La", "1a", 0, 0, 0], ["La", "2g", 0, 0, 0.2069], ["La", "2g", 0, 0, 0.4129], ["Zn", "1d", 0.5, 0.5, 0.5], ["In", "2h", 0.5, 0.5, 0.1038], ["In", "2h", 0.5, 0.5, 0.3113]], "relaxed_in": "r²SCAN", "before_relaxation": {"source": "a calculated one from the Alexandria database", "space_group": "P4/mmm", "cell": {"a": 3.813, "c": 20.657}, "sites": [["La", "1a", 0, 0, 0], ["La", "2g", 0, 0, 0.2068], ["La", "2g", 0, 0, 0.4127], ["Zn", "1d", 0.5, 0.5, 0.5], ["In", "2h", 0.5, 0.5, 0.1037], ["In", "2h", 0.5, 0.5, 0.3111]]}}, "notes_on_the_results": {"notes": ["DFT reaches this structure both by itself and after a learned potential has taken the relaxation's first steps. No distortion of lower symmetry was looked for, except any that an order of spins or orbitals brings, so the crystal may be unstable against one.", "The relaxed crystal is itself among the listed phases, one from Alexandria.", "The magnetic order is undecided, since the lowest states are too close to rank with confidence. DFT often gives a metal weak moments that the real one lacks, so this one's may not be real."]}, "run_times": {"relaxation_and_ground_state": ["The learned potential PET-MAD, first guess at the structure, which DFT may not use (10 atoms): 14 s on 4 vCPUs (AMD EPYC).", "r²SCAN single point, 12 runs (10 atoms): from 14 s (128 k-points, light settings) to 3.5 min (128 k-points, spin-polarised, light settings) on 4 vCPUs (AMD EPYC), summing to 8.4 min.", "r²SCAN single point, 3 runs (spin-polarised): from 11 s (20 atoms, 64 k-points, light settings) to 23 s (10 atoms, 324 k-points) on 16 vCPUs (AMD EPYC), summing to 45 s.", "r²SCAN relaxation, 2 runs (10 atoms, 128 k-points, spin-polarised): 11 s (2 steps) and 45 s (9 steps) on 16 vCPUs (AMD EPYC).", "r²SCAN relaxation (10 atoms, 50 k-points, 2 steps): 16 s on 4 vCPUs (AMD EPYC).", "r²SCAN single point with band energies (10 atoms, 324 k-points, bands at 96 k-points, spin-polarised): 39 s on 16 vCPUs (AMD EPYC).", "Together these used 73 vCPU-minutes."]}}